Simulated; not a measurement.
{"formula": "Y4AuTe3", "space_group": "Cmmm", "property": "electric field gradients and quadrupole couplings", "method": {"name": "r²SCAN+rVV10", "program": "dft", "known_error": "These runs use's own PAW data, which differ from the ground state's."}, "notes": ["The gradients are for atoms at rest. Vzz is the tensor's principal value of largest size. A coupling is the size of eQVzz/h, for the isotope's tabulated quadrupole moment Q (Stone, IAEA, INDC(NDS)-0833, 2021). A site's number counts its element's sites in the structure's order.", "Spin–orbit coupling is left out, which can move the gradients at and beside Au and Te. In our tests it moved some heavy elements' by next to nothing, and Bi's in Bi₂Se₃ by over half."], "caution": "Some of these results are doubtful; see the notes after them.", "values": {"sites": {"Y1": {"Vzz_1e21_V_per_m2": 1.66, "asymmetry": 0.3}, "Y2": {"Vzz_1e21_V_per_m2": -3.47, "asymmetry": 0.43}, "Au": {"Vzz_1e21_V_per_m2": 27.0, "asymmetry": 0.34, "Vzz_axis": "along c", "isotope": "197Au", "quadrupole_coupling_size_MHz": 358, "highest_NQR_line_MHz": 182}, "Te1": {"Vzz_1e21_V_per_m2": 4.5, "asymmetry": 0.64}, "Te2": {"Vzz_1e21_V_per_m2": 3.67, "asymmetry": 0.63}}}, "structure": {"cell": {"a": 8.877, "b": 12.253, "c": 4.186}, "sites": [["Y", "4g", 0.2737, 0, 0], ["Y", "4j", 0, 0.2627, 0.5], ["Au", "2c", 0.5, 0, 0.5], ["Te", "2d", 0, 0, 0.5], ["Te", "4e", 0.25, 0.25, 0]], "relaxed_in": "r²SCAN+rVV10", "starting_structure": "a calculated one from the Alexandria database"}, "ground_state": {"method": "r²SCAN+rVV10", "program": "dft", "energy_above_hull_meV_per_atom": 31, "magnetic_order": "none"}, "notes_on_the_results": {"notes": ["By Löwdin's projections in the DFT code, Au's d orbitals hold 9.52 electrons, and dxy + dx²−y² − (dxz + dyz)/2 − dz² is 0.00, with z along the axis of Vzz. These counts move charge from anions to cations, so they compare only between sites with like neighbours, and to about 0.03 electron. A positive imbalance makes Vzz more positive, but uneven p orbitals, which aren't counted, often outweigh it.", "The gradient at Au is less sure than the known error says. Those of linear gold(I) were 11 to 38% too small, and those of square-planar gold(III) up to 1.9 mm/s off, most of all where the measured one is near zero.", "At Y1, Y2, Te1 and Te2, a coarser mesh of k-points may change the gradient by up to a quarter, or by 0.04 × 10²¹ V/m² where it is small."]}, "run_times": {"this_property": ["r²SCAN+rVV10 single point with electric field gradients (8 atoms, 1,920 k-points): 2.0 min on 4 vCPUs (Intel Xeon).", "r²SCAN+rVV10 single point with electric field gradients on a coarser k-mesh as a check (8 atoms, 784 k-points): 59 s on 4 vCPUs (Intel Xeon).", "r²SCAN+rVV10 single point (8 atoms, 384 k-points): 25 s on 4 vCPUs (AMD EPYC).", "Together these used 14 vCPU-minutes."]}}